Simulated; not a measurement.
{"formula": "MgSn", "space_group": "R-3m", "property": "optical response and colour of a metal", "method": {"name": "r²SCAN", "program": "dft", "known_error": "In our tests on 21 metals, its reflectance near 633 nm missed the measured one by 4 percentage points in the median, but by 19 to 28 in copper, TiN and AuAl₂, and in an earlier test by 38 in VN."}, "notes": ["The spectrum is that of independent particles, without local fields or spin–orbit coupling. The free electrons' damping isn't calculated, but taken as 0.1 eV. The transitions between bands are smeared by 0.1 eV, and their lifetimes, which would smooth peaks and dips, are left out.", "A reflectance is a flat surface's at normal incidence, and the colour is that of its mirror reflection in daylight. They and ε are means over polarisations. The film is free-standing and has that mean ε, and the sunlight is AM1.5G. The sphere is far smaller than the wavelength, and a value for a range is a mean over photon energy. The dip is the lowest clear local minimum from 390 to 750 nm, and its place is only rough.", "The lowest plasmon is taken as the first energy at which ε₁ rises through zero with an ε₂ under 2, or under 5 if that zero is sharp. The strongest peak of energy loss can lie far higher. Over 8 eV ε₁ often grazes zero, so the plasmon can be many eV wide, and another zero could have counted. Its energy hasn't been tested against measurement.", "The remaining notes are on the crystal's structure and ground state.", "r²SCAN puts grey tin, the reference for Sn, about 0.1 eV per atom too far below white tin, the metal (against the real difference in Mehl et al., arXiv:2010.07168). So a metal's formation energy can be about 0.1 eV too high for each Sn atom, as our fit to measured intermetallics also finds, with a wide scatter. That changes its energy above the hull only where elemental Sn is a competing phase."], "structure": {"cell": {"a": 3.527, "c": 13.363}, "sites": [["Mg", "3a", 0, 0, 0], ["Sn", "3b", 0, 0, 0.5]], "relaxed_in": "r²SCAN", "starting_structure": "a calculated one from the Alexandria database"}, "values": {"unscreened_plasma_energy_of_free_electrons_eV": 7.76, "least_unscreened_plasma_energy_over_polarisations_eV": 2.78, "polarisation_of_plasmon_and_onset": "across c", "lowest_plasmon_eV": 12.88, "interband_onset_eV": 0.38, "reflectance_percent": {"450 nm": 74, "550 nm": 64, "633 nm": 66, "650 nm": 66}, "permittivity_at_633_nm": {"ε1": 8.7, "ε2": 21}, "dip_in_reflectance": {"wavelength_nm": 520, "reflectance_percent": 59}, "interband_ε2": {"0.5 eV": 2.5, "0.75 eV": 4.7, "1 eV": 7.5, "1.25 eV": 5.4, "1.5 eV": 16, "2 eV": 22, "3 eV": 19, "5 eV": 2.8}, "colour_CIELAB": {"L*": 84, "a*": 6, "b*": -7, "C*": 9}, "sunlight_absorbed_by_an_opaque_piece_percent": 30, "daylight_through_a_10_nm_film_percent": 13, "width_of_hyperbolic_range_eV": 0.81, "absorption_of_a_small_sphere_in_water_um2_per_um3": {"400 to 700 nm": 8.0, "700 to 1350 nm": 2.4}, "mean_interband_ε2_from_800_to_2500_nm": 6.6}, "ground_state": {"method": "r²SCAN", "program": "dft", "energy_above_hull_meV_per_atom": 104, "magnetic_order": "none"}, "notes_on_the_results": {"notes": ["The free electrons' plasma energy is 7.76 eV (9.3 across c and 2.8 along c). The plasmon is given for light polarised across c, where the crystal conducts best. With the transitions between bands, the lowest plasmon lies at 12.88 eV, where that polarisation's ε₁ rises through zero and ε₂, with the free electrons' part, is 0.16.", "Up to 8 eV, the mean ε₂ of the transitions between bands has a local peak of 42 at 2.5 eV. For light polarised across c, the ε₂ of the transitions between bands first reaches 1 at 0.38 eV. A clear window, in which it stays under 1 just above the plasmon, is looked for only where the plasmon lies under 5 eV.", "At 633 nm, by axis, ε is −14 + 20i across c and 53 + 24i along c. Depending on the polarisation, it reflects 69% across c and 60% along c, a contrast of 9 points.", "Between 0.5 and 5 eV, a small sphere of it in water absorbs with its most prominent peak at 2.32 eV, where its cross-section for each volume is 11 μm² per μm³ and ε is −5.5 + 17i for the polarisation that absorbs most. By 5 eV that cross-section has risen further, to 65. The sphere's plasmon needs ε₁ near −3.5 and a small ε₂.", "From 0.61 eV to 1.42 eV the crystal is hyperbolic: ε₁ is negative for one polarisation and positive for another, and in both larger in size than ε₂. The loss matters least at 0.90 eV, where ε is −85 + 20i across c and 17 + 4.0i along c. Its lower end is set by the positive ε₁, and just beyond it ε is 4.5 + 4.6i along c. Its upper end is set by the negative ε₁, and just beyond it ε is −11 + 13i across c."]}, "run_times": {"this_property": ["r²SCAN single point with independent-particle optics (2 atoms, 1,372 k-points, 28 bands, k·p interpolation between the k-points): 28 s on 4 vCPUs (AMD EPYC)."]}}